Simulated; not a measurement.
{"formula": "RbClF4", "space_group": "I4/mcm", "property": "relaxed structure and formation energy", "method": {"name": "r²SCAN", "program": "dft", "known_error": "On oxides and halides in our tests, it missed measured formation enthalpies by 0.07 eV per atom and volumes by 1% on average. Its competing phases and elements may have used any of our builds. Put on one zero, their energies agreed within 0.13 meV per atom in nine of ten, but about one magnetic run in fifty ended in another state."}, "notes": ["A learned potential took the relaxation's first steps, and DFT finished it. No distortion of lower symmetry was looked for, except any that an order of spins or orbitals brings, so the crystal may be unstable against one.", "The hull is built from a list of measured and predicted phases of these elements, in the same method. Most of those were relaxed by a learned potential and then loosely by DFT, which in a few left the potential's cell as it was.", "The formation energy is relative to bcc Rb, Cl₂ molecules and F₂ molecules.", "The gap of a halide in r²SCAN is typically 25 to 35% too narrow, by our tests."], "values": {"formation_energy_eV_per_atom": -1.54, "energy_above_hull_meV_per_atom": 7, "cohesive_energy_eV_per_atom": 2.47, "band_gap_eV": 4.05, "gap_is_direct": false, "least_direct_gap_eV": 4.12, "density_g_per_cm3": 2.91, "volume_Å3_per_atom": 18.7, "magnetic_order": "none", "dimensions_of_bonding": 3, "is_polar": false, "nearest_neighbours_Å": {"Cl–F": 1.82, "Rb–F": 2.87}, "neighbours": {"Rb": "8 F at 2.87 Å [RbF₈ square antiprism]", "Cl": "4 F at 1.82 Å", "F": "1 Cl at 1.82 Å and 2 Rb at 2.87 Å"}, "lowest_mixture_of_other_formulas": [{"formula": "RbCl2F7", "space_group": "P-1", "share_of_atoms": 0.667, "formation_energy_eV_per_atom": -1.194, "structure_is_by_analogy": true}, {"formula": "Rb3ClF6", "space_group": "P2_1/c", "share_of_atoms": 0.333, "formation_energy_eV_per_atom": -2.04, "structure_is_from": "Alexandria"}], "energy_above_that_mixture_meV_per_atom": -64}, "structure": {"cell": {"a": 6.342, "c": 11.159}, "sites": [["Rb", "4a", 0, 0, 0.25], ["Cl", "4d", 0, 0.5, 0], ["F", "16l", 0.1434, 0.6434, 0.1148]], "relaxed_in": "r²SCAN", "before_relaxation": {"source": "a calculated one, made by putting other elements into a structure from the Materials Project or the Crystallography Open Database and relaxing it with the learned potential PET-OMat", "space_group": "I4/mcm", "cell": {"a": 6.416, "c": 11.544}, "sites": [["Rb", "4a", 0, 0, 0.25], ["Cl", "4d", 0, 0.5, 0], ["F", "16l", 0.1431, 0.6431, 0.1127]]}}, "notes_on_the_results": {"notes": ["The crystal lies 7 meV per atom above another structure of this formula, one from Alexandria in space group C2/c. That structure has a formation energy of −1.547 eV per atom and 17.8 Å³ per atom, and is listed with 12 atoms in its primitive cell. On its own mesh of k-points, that structure's gap is 4.1 eV in r²SCAN.", "No moments survive from a start with parallel spins.", "The band gap is indirect, from a point near k = (0.29, 0, 0) to the zone-boundary point k = (0, 0, 1). The least direct gap lies at the zone-boundary point k = (0, 0, 1). Here k is in the reciprocal axes of the conventional cell."]}, "run_times": {"relaxation_and_ground_state": ["The learned potential PET-MAD, first guess at the structure, which DFT may not use (12 atoms): 15 s on 4 vCPUs (AMD EPYC).", "r²SCAN single point, 2 runs (12 atoms): 11 s (75 k-points, spin-polarised) and 12 s (200 k-points) on 4 vCPUs (Intel Xeon).", "r²SCAN relaxation (12 atoms, 75 k-points, 7 steps): 15 s on 4 vCPUs (Intel Xeon).", "r²SCAN single point with band energies, 3 runs (12 atoms, 36 k-points): from 7 s (bands at 6 k-points) to 16 s (bands at 50 k-points) on 4 vCPUs (Intel Xeon), summing to 33 s.", "Together these used 5.7 vCPU-minutes."]}}